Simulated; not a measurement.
{"formula": "FeTiO3", "space_group": "P1", "property": "surface energy and band edges", "of": {"face": "(0 0 1)", "terminations": ["Fe, with 3 O at 0.95 Å beneath it as cut", "Fe, with 3 O at 0.95 Å beneath it as cut"]}, "method": {"name": "r²SCAN+U (U = 2.5 eV on Fe and 1.4 eV on Ti) on a slab", "program": "dft", "known_error": "Magnets with a gap are untested, and on ten faces of other crystals ionisation energies were on average 0.8 eV too low in r²SCAN and 0.4 eV off in HSE06, and up to 1.7 and 1.1 too low. No slab in those tests had a U."}, "notes": ["The slab was started in the crystal's magnetic order, and no other was tried at the face.", "The moments are sizes, for each element's outermost atoms, however deep those lie. Each is within a sphere whose radius is about 0.4 of its atom's shortest bond, so a change in that bond at the face changes the value by that alone.", "The cut breaks 26.6 Fe–O (2.15 to 2.26 Å) bonds per nm², for the two new faces together.", "The slab's two sides end in the same planes, but their atoms may lie differently, so its energy and stress are their means, and any pair of numbers has one for each.", "The slab is bare and stoichiometric. A learned potential (PET-OMat) chose its cut and starting positions, from which r²SCAN+U relaxed it, with its middle held. A reconstruction may have been missed.", "The remaining notes are on the crystal's structure and ground state.", "The crystal's structure is within 0.1 Å of space group P-1.", "In our tests on oxides, the gap in r²SCAN with a U missed measured ones by 0.5 eV on average, and was about as often too wide as too narrow.", "r²SCAN+U can choose the wrong magnetic order, or give one to a crystal that really has none.", "With a U, an order of the d orbitals can distort a crystal far more than it really does."], "caution": "Some of these results are doubtful; see the notes after them.", "values": {"mean_surface_energy_J_per_m2": 0.75, "ionisation_energy_eV": [4.91, 4.88], "electron_affinity_eV": [2.92, 2.89], "mean_tensile_surface_stress_averaged_over_directions_N_per_m": -2.0, "outer_atoms_move_out_from_slab_middle_A": [{"Fe": -0.59}, {"Fe": -0.59}], "moment_within_spheres_of_topmost_atoms_μB": [{"Fe": 3.27}, {"Fe": 3.27}], "their_moment_within_spheres_in_the_crystal_μB": [{"Fe": 3.41}, {"Fe": 3.42}]}, "structure": {"cell": {"a": 5.078, "b": 5.108, "c": 5.515, "alpha": 63.23, "beta": 89.99, "gamma": 60.24}, "sites": [["Fe", "1a", 0, 0, 0], ["Fe", "1a", 0.2948, 0.4211, 0.8707], ["Ti", "1a", 0.5012, 0.002, 0.497], ["Ti", "1a", 0.791, 0.4189, 0.3739], ["O", "1a", 0.0817, 0.2237, 0.1917], ["O", "1a", 0.2027, 0.1983, 0.6662], ["O", "1a", 0.426, 0.4856, 0.2057], ["O", "1a", 0.585, 0.5438, 0.6675], ["O", "1a", 0.6947, 0.8758, 0.2057], ["O", "1a", 0.8633, 0.9314, 0.6752]], "relaxed_in": "r²SCAN+U (U = 2.5 eV on Fe and 1.4 eV on Ti)", "starting_structure": "a measured one from the Crystallography Open Database", "slab": {"atoms": 100, "thickness_A": 23.6, "surface_cell": {"a": 5.11, "b": 8.81, "gamma": 89.6}}}, "ground_state": {"method": "r²SCAN+U", "program": "dft", "energy_above_hull_meV_per_atom": 0, "magnetic_order": "antiferromagnetic"}, "notes_on_the_results": {"notes": ["Those differ slightly, which adds to the error of any difference between the runs, and can by itself fail a check.", "A calculation of the band edges in HSE06 failed.", "In the slab's middle, the orbitals that have a U started from the crystal's own filling. Near its faces they went on from a thinner slab's, which had started from that too. The free atoms were slightly shaken. Some or all of the outer Fe ions ended in another filling than the crystal's. The outer ions' other fillings weren't searched, and one may lie lower.", "The remaining notes are on the crystal's structure and ground state.", "The crystal's relaxation began in space group R-3 with 10 atoms in the primitive cell, and didn't keep that symmetry."]}, "run_times": {"this_property": ["The learned potential PET-OMat, first guess at the structure, which DFT may not use (20 atoms): 10 s on 4 vCPUs (Intel Xeon).", "The learned potential PET-OMat, screening and relaxations of candidate slabs, 6 runs: from 68 s (at most 96 atoms, 1 face) to 7.4 min (at most 200 atoms, 8 faces) on 16 vCPUs, summing to 16 min.", "r²SCAN+U single point, 9 runs (spin-polarised): from 12 s (20 atoms, 48 k-points) to 5.4 min (100 atoms, 12 k-points, cell with vacuum) on 16 vCPUs (AMD EPYC), summing to 12 min.", "r²SCAN+U relaxation in a fixed cell, 3 runs (spin-polarised, 6 steps): from 64 s (20 atoms, 72 k-points) to 7.3 min (100 atoms, 8 k-points, cell with vacuum) on 16 vCPUs (AMD EPYC), summing to 11 min.", "r²SCAN+U single point with band energies (100 atoms, 12 k-points, bands at 29 k-points, spin-polarised, cell with vacuum): 6.2 min on 16 vCPUs (AMD EPYC).", "r²SCAN+U single point with band energies (20 atoms, 32 k-points, bands at 1 k-point, spin-polarised): 26 s on 4 vCPUs (AMD EPYC).", "HSE06 single point with band energies (20 atoms, 32 k-points, bands at 1 k-point, spin-polarised): 55 s on 16 vCPUs (AMD EPYC).", "HSE06 single point, unfinished (60 atoms, 6 k-points, spin-polarised, cell with vacuum): 20 h on 16 vCPUs (AMD EPYC).", "r²SCAN+U single point, with its SCF unconverged, 2 runs (spin-polarised, cell with vacuum): 14 min (60 atoms, 16 k-points) and 67 min (100 atoms, 12 k-points) on 16 vCPUs (AMD EPYC).", "r²SCAN+U single point, with its SCF unconverged, 2 runs (120 atoms, spin-polarised, cell with vacuum): 33 min (8 k-points) and 44 min (9 k-points) on 32 vCPUs (AMD EPYC).", "r²SCAN+U single point, 4 runs (spin-polarised, cell with vacuum): from 38 min (100 atoms, 12 k-points) to 3.9 h (60 atoms, 16 k-points) on 32 vCPUs, summing to 6.3 h.", "Together these used 597 vCPU-hours.", "These runs were for 5 cuts of its faces together."]}}